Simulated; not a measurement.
{"formula": "ScZr2NiIr2Al3", "space_group": "Amm2", "property": "relaxed structure and formation energy", "method": {"name": "r²SCAN", "program": "dft", "known_error": "On alloys and other crystals with few anions or none in our tests, it missed measured formation enthalpies by 0.05 eV per atom and volumes by 1.5% on average. Its competing phases and elements may have used any of our builds. Put on one zero, their energies agreed within 0.13 meV per atom in nine of ten, but about one magnetic run in fifty ended in another state."}, "notes": ["A learned potential took the relaxation's first steps, and DFT finished it. No distortion of lower symmetry was looked for, except any that an order of spins or orbitals brings, so the crystal may be unstable against one.", "The values with spin–orbit coupling rest on a further run, with no atom moved. All the others leave it out.", "The hull is built from a list of measured and predicted phases of these elements, in the same method. Most of those were relaxed by a learned potential and then loosely by DFT, which in a few left the potential's cell as it was.", "In our tests the cohesive energies of 22 transition metals missed by 0.4 eV per atom on average, and a compound carries its elements' errors in proportion.", "The states at the Fermi level are averaged over about 0.1 eV.", "A label such as Al1 counts that element's sites, in the structure's order.", "Our list of phases has no other structure of this formula, so none was compared."], "structure": {"cell": {"a": 3.495, "b": 12.204, "c": 7.058}, "sites": [["Sc", "2a", 0, 0, 0], ["Zr", "4d", 0, 0.2038, 0.3898], ["Ni", "2a", 0, 0, 0.5876], ["Ir", "4e", 0.5, 0.1686, 0.0945], ["Al", "2b", 0.5, 0, 0.3436], ["Al", "4e", 0.5, 0.1208, 0.7174]], "relaxed_in": "r²SCAN", "before_relaxation": {"source": "a calculated one from the Open Quantum Materials Database", "space_group": "Amm2", "cell": {"a": 3.52, "b": 12.264, "c": 7.103}, "sites": [["Sc", "2a", 0, 0, 0], ["Zr", "4d", 0, 0.2031, 0.3919], ["Ni", "2a", 0, 0, 0.5909], ["Ir", "4e", 0.5, 0.1676, 0.0956], ["Al", "2b", 0.5, 0, 0.3441], ["Al", "4e", 0.5, 0.1227, 0.7202]]}}, "values": {"formation_energy_eV_per_atom": -0.895, "energy_above_hull_meV_per_atom": 39, "cohesive_energy_eV_per_atom": 5.9, "band_gap_eV": 0.0, "states_at_fermi_level_per_eV_per_atom": 0.58, "unenhanced_sommerfeld_coefficient_mJ_per_K2_per_mol_of_atoms": 1.36, "density_g_per_cm3": 8.29, "volume_Å3_per_atom": 16.72, "magnetic_order": "none", "formation_energy_with_spin_orbit_eV_per_atom": -0.894, "band_gap_with_spin_orbit_eV": 0.0, "states_at_fermi_level_with_spin_orbit_per_eV_per_atom": 0.59, "dimensions_of_bonding": 3, "is_polar": true, "nearest_neighbours_Å": {"Ni–Al": 2.45, "Ir–Al": 2.71, "Zr–Ir": 2.75, "Sc–Ir": 2.78}, "neighbours": {"Sc": "4 Ir at 2.78 Å, 1 Ni at 2.91 Å, 6 Al (2 at 2.99 and 4 at 3.03 Å) and 2 Sc at 3.50 Å", "Zr": "4 Ir at 2.75 Å, 1 Ni at 2.85 Å, 6 Al (2 at 3.02, 2 at 3.06 and 2 at 3.07 Å) and 2 Zr at 3.50 Å", "Ni": "6 Al (2 at 2.45 and 4 at 2.46 Å), 2 Zr at 2.85 Å and 1 Sc at 2.91 Å", "Ir": "3 Al (2 at 2.71 and 1 at 2.72 Å), 4 Zr at 2.75 Å and 2 Sc at 2.78 Å", "Al1": "2 Ni at 2.45 Å (91° apart), 2 Ir at 2.71 Å, 2 Sc at 2.99 Å, 2 Al at 3.02 Å and 4 Zr at 3.06 Å", "Al2": "2 Ni at 2.46 Å (90° apart), 2 Ir at 2.71 and 2.72 Å, 2 Al at 2.95 and 3.02 Å, 4 Zr (2 at 3.02 and 2 at 3.07 Å) and 2 Sc at 3.03 Å"}, "shortest_distances_of_other_pairs_Å": {"Ni–Ni": 3.5, "Ir–Ir": 3.5, "Sc–Zr": 3.7}, "lowest_mixture_of_other_formulas": [{"formula": "Zr6Ir5Al7", "space_group": "P6_3/mcm", "share_of_atoms": 0.444, "formation_energy_eV_per_atom": -1.01, "structure_is_by_analogy": true}, {"formula": "Sc6Ir5Al7", "space_group": "P6_3/mcm", "share_of_atoms": 0.222, "formation_energy_eV_per_atom": -1.045, "structure_is_from": "OQMD"}, {"formula": "Ni2ZrAl", "space_group": "P6_3/mmc", "share_of_atoms": 0.148, "formation_energy_eV_per_atom": -0.639, "structure_is_from": "OQMD"}, {"formula": "ZrNiAl", "space_group": "P-62m", "share_of_atoms": 0.111, "formation_energy_eV_per_atom": -0.677, "structure_is_from": "the Materials Project"}, {"formula": "ScIr", "space_group": "Pm-3m", "share_of_atoms": 0.074, "formation_energy_eV_per_atom": -1.122, "structure_is_from": "the Materials Project"}], "energy_above_that_mixture_meV_per_atom": 39}, "notes_on_the_results": {"notes": ["The formation energy is relative to hcp Sc (ferromagnetic in r²SCAN, unlike the real metal; the moments lower that metal by about 40 meV per Sc atom), ω-Zr (lower in r²SCAN than its usual form), ferromagnetic fcc Ni, fcc Ir and fcc Al.", "No lower state came from starting with parallel spins."]}, "run_times": {"relaxation_and_ground_state": ["The learned potential PET-OMat, first guess at the structure, which DFT may not use (9 atoms): 7 s on 4 vCPUs (AMD EPYC).", "r²SCAN single point, 5 runs (9 atoms): from 12 s (224 k-points, light settings) to 24 s (576 k-points) on 4 vCPUs (AMD EPYC), summing to 98 s.", "r²SCAN relaxation, 2 runs (9 atoms): 16 s (256 k-points, 6 steps) and 16 s (576 k-points, 5 steps) on 16 vCPUs (AMD EPYC).", "r²SCAN single point with band energies (9 atoms, 288 k-points, bands at 228 k-points): 8 s on 16 vCPUs (AMD EPYC).", "r²SCAN single point with density of states (9 atoms, 144 k-points, 1,152-point k-mesh for the density of states): 10 s on 16 vCPUs (AMD EPYC).", "r²SCAN+SOC single point with density of states (9 atoms, 144 k-points, 1,152-point k-mesh for the density of states): 34 s on 16 vCPUs (AMD EPYC).", "Together these used 29 vCPU-minutes."]}}